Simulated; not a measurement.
{"material": "TiN(001) on YSi(010) (CrB structure)", "family": "metal films on silicides and a germanide", "design": {"metal": "TiN(001)", "substrate": "YSi(010)"}, "interface": "TiN(001) on YSi(010) (CrB structure)", "metal_structure": "rock salt", "model": "A clean film on a clean face, at 0 K. It is strained to a common cell with at least six of its atoms to a layer, and never to a smaller one or a multiple of that, even where the two lattices match, so it usually meets the face at many different sites. The work of adhesion is the work to part them, or twice the metal's surface energy if that is less. The contact angle follows from it by the Young–Dupré equation.", "method": "r²SCAN+rVV10 with PAW at 450 eV, in the DFT code. The learned potential PET-MAD searched for the face's reconstruction and the film's placing, and DFT relaxed the lowest that it found, with the ceramic's lower half held and the film's outer layers rigid. There is no dipole correction. Each material's crystal and surface energy, and an insulator's band edges, were calculated once beforehand, and aren't among this design's timed runs.", "check_against_measurements": {"summary": "No measurement of wetting was found for these crystals, so the values are unchecked. On insulating oxides and halides, the same method's changes were 0.73 J/m² off, against 0.84 for predicting none.", "properties": {}}, "warnings": ["The film is perfectly ordered, and none of its elements is let gather at a face. Its contact angle is only formal."], "work_of_adhesion_J_per_m2": 1.42, "work_to_part_J_per_m2": 1.42, "work_to_part_before_sides_relax_J_per_m2": 1.58, "work_to_part_by_PET_MAD_J_per_m2": 1.04, "contact_angle_degrees": 102, "metal_surface_energy_J_per_m2": 1.78, "ceramic_surface_energy_mean_of_both_faces_J_per_m2": 1.23, "first_layer_above_highest_ceramic_atom_angstrom": 2.59, "first_layer_to_nearest_ceramic_atom": {"N–Y": {"least_angstrom": 2.44, "mean_angstrom": 3.02}, "N–Si": {"least_angstrom": 3.34, "mean_angstrom": 3.67}, "Ti–Y": {"least_angstrom": 3.1, "mean_angstrom": 3.21}, "Ti–Si": {"least_angstrom": 3.69, "mean_angstrom": 3.79}}, "in_the_top_angstrom_of_a_cell_of_the_bare_face": "1 Y and 1 Si", "area_angstrom2": 98.3, "film_principal_strains": [0.0491, -0.0455], "angle_as_laid_between_film_shortest_in_plane_bond_and_face_shortest_repeat_degrees": 5.3, "k_mesh": [6, 1, 1], "crystals": ["YSi is indexed in Cmcm, with a = 4.275 Å, b = 10.536 Å, c = 3.833 Å, as DFT relaxed it. It started from the Materials Project's entry mp-9972, which PET-MAD relaxed first."], "structure_relaxed_by_PET_MAD": {"cell_angstrom": [[-4.275, 0.0, 0.0], [0.0, -22.999, 0.0], [0.0, 0.0, 28.222]], "elements": ["Y", "Y", "Y", "Y", "Y", "Y", "Si", "Si", "Si", "Si", "Si", "Si", "Si", "Si", "Si", "Si", "Si", "Si", "Y", "Y", "Y", "Y", "Y", "Y", "Y", "Y", "Y", "Y", "Y", "Y", "Si", "Si", "Si", "Si", "Si", "Si", "Si", "Si", "Si", "Si", "Si", "Si", "Y", "Y", "Y", "Y", "Y", "Y", "Ti", "Ti", "Ti", "Ti", "Ti", "Ti", "Ti", "Ti", "Ti", "Ti", "Ti", "N", "N", "N", "N", "N", "N", "N", "N", "N", "N", "N", "Ti", "Ti", "Ti", "Ti", "Ti", "Ti", "Ti", "Ti", "Ti", "Ti", "Ti", "N", "N", "N", "N", "N", "N", "N", "N", "N", "N", "N", "Ti", "Ti", "Ti", "Ti", "Ti", "Ti", "Ti", "Ti", "Ti", "Ti", "Ti", "N", "N", "N", "N", "N", "N", "N", "N", "N", "N", "N", "Ti", "Ti", "Ti", "Ti", "Ti", "Ti", "Ti", "Ti", "Ti", "Ti", "Ti", "N", "N", "N", "N", "N", "N", "N", "N", "N", "N", "N"], "positions_angstrom": [[-0.0, -16.291, 5.5], [-0.0, -12.458, 5.5], [-0.0, -8.625, 5.5], [-0.0, -4.792, 5.5], [-0.0, -0.958, 5.5], [-0.0, -20.124, 5.5], [-2.138, -18.207, 6.094], [-2.138, -14.374, 6.094], [-2.138, -10.541, 6.094], [-2.138, -6.708, 6.094], [-2.138, -2.875, 6.094], [-2.138, -22.04, 6.094], [-2.138, -16.29, 7.699], [-2.138, -12.457, 7.699], [-2.138, -8.624, 7.699], [-2.138, -4.791, 7.699], [-2.138, -0.958, 7.699], [-2.138, -20.124, 7.699], [0.0, -18.207, 8.384], [0.0, -14.374, 8.384], [0.0, -10.541, 8.384], [0.0, -6.708, 8.384], [0.0, -2.875, 8.384], [0.0, -22.04, 8.384], [-2.091, -16.316, 10.719], [-2.138, -12.46, 10.721], [-2.187, -8.604, 10.719], [-2.199, -4.778, 10.698], [-2.141, -0.962, 10.679], [-2.082, -20.142, 10.697], [-4.214, -18.238, 11.404], [-4.249, -14.393, 11.412], [-4.305, -10.529, 11.412], [-4.342, -6.684, 11.404], [-4.317, -2.87, 11.364], [-4.243, -22.051, 11.362], [0.08, -16.311, 12.992], [0.001, -12.458, 12.996], [-0.08, -8.606, 12.99], [-0.116, -4.761, 12.955], [-0.005, -0.96, 12.902], [0.11, -20.157, 12.956], [-1.96, -18.326, 13.75], [-2.064, -14.421, 13.75], [-2.209, -10.5, 13.751], [-2.321, -6.596, 13.754], [-2.268, -2.805, 13.672], [-2.023, -22.113, 13.665], [-4.458, -10.396, 16.48], [-6.798, -8.32, 16.511], [-4.816, -6.225, 16.487], [-4.103, -14.562, 16.478], [-6.421, -12.475, 16.51], [-3.745, -18.732, 16.484], [-6.043, -16.631, 16.514], [-3.353, -22.923, 16.474], [-5.644, -20.815, 16.502], [-2.918, -27.137, 16.5], [-5.207, -25.031, 16.48], [-4.656, -8.304, 16.415], [-2.68, -6.245, 16.218], [-5.048, -27.112, 16.364], [-4.282, -12.476, 16.434], [-6.597, -10.401, 16.212], [-3.906, -16.648, 16.416], [-6.241, -14.55, 16.212], [-3.513, -20.838, 16.364], [-5.882, -18.707, 16.22], [-3.068, -25.063, 16.261], [-5.491, -22.888, 16.264], [-6.608, -10.391, 18.484], [-4.663, -8.3, 18.52], [-2.708, -6.215, 18.478], [-6.236, -14.561, 18.484], [-4.284, -12.478, 18.526], [-5.859, -18.737, 18.478], [-3.905, -16.654, 18.521], [-5.466, -22.925, 18.47], [-3.513, -20.841, 18.501], [-5.054, -27.112, 18.501], [-3.1, -25.026, 18.471], [-4.47, -10.39, 18.487], [-6.797, -8.303, 18.495], [-4.848, -6.21, 18.485], [-4.094, -14.566, 18.486], [-6.42, -12.477, 18.496], [-3.715, -18.746, 18.483], [-6.042, -16.652, 18.496], [-3.32, -22.933, 18.471], [-5.653, -20.834, 18.487], [-2.909, -27.12, 18.487], [-5.242, -25.021, 18.473], [-4.475, -10.386, 20.609], [-6.807, -8.295, 20.609], [-4.864, -6.204, 20.609], [-4.086, -14.567, 20.609], [-6.418, -12.476, 20.609], [-3.698, -18.749, 20.609], [-6.03, -16.658, 20.609], [-3.309, -22.93, 20.609], [-5.641, -20.84, 20.609], [-2.92, -27.112, 20.609], [-5.252, -25.021, 20.609], [-4.669, -8.295, 20.609], [-2.726, -6.204, 20.609], [-5.058, -27.112, 20.609], [-4.281, -12.476, 20.609], [-6.612, -10.386, 20.609], [-3.892, -16.658, 20.609], [-6.224, -14.567, 20.609], [-3.503, -20.84, 20.609], [-5.835, -18.749, 20.609], [-3.115, -25.021, 20.609], [-5.447, -22.93, 20.609], [-6.612, -10.386, 22.722], [-4.669, -8.295, 22.722], [-2.726, -6.204, 22.722], [-6.224, -14.567, 22.722], [-4.281, -12.476, 22.722], [-5.835, -18.749, 22.722], [-3.892, -16.658, 22.722], [-5.446, -22.93, 22.722], [-3.503, -20.84, 22.722], [-5.058, -27.112, 22.722], [-3.115, -25.021, 22.722], [-4.475, -10.386, 22.722], [-6.807, -8.295, 22.722], [-4.864, -6.204, 22.722], [-4.086, -14.567, 22.722], [-6.418, -12.476, 22.722], [-3.698, -18.749, 22.722], [-6.03, -16.658, 22.722], [-3.309, -22.93, 22.722], [-5.641, -20.84, 22.722], [-2.92, -27.112, 22.722], [-5.252, -25.021, 22.722]]}, "structure_relaxed_by_DFT": {"cell_angstrom": [[-4.275, 0.0, 0.0], [0.0, -22.999, 0.0], [0.0, 0.0, 28.222]], "elements": ["Y", "Y", "Y", "Y", "Y", "Y", "Si", "Si", "Si", "Si", "Si", "Si", "Si", "Si", "Si", "Si", "Si", "Si", "Y", "Y", "Y", "Y", "Y", "Y", "Y", "Y", "Y", "Y", "Y", "Y", "Si", "Si", "Si", "Si", "Si", "Si", "Si", "Si", "Si", "Si", "Si", "Si", "Y", "Y", "Y", "Y", "Y", "Y", "Ti", "Ti", "Ti", "Ti", "Ti", "Ti", "Ti", "Ti", "Ti", "Ti", "Ti", "N", "N", "N", "N", "N", "N", "N", "N", "N", "N", "N", "Ti", "Ti", "Ti", "Ti", "Ti", "Ti", "Ti", "Ti", "Ti", "Ti", "Ti", "N", "N", "N", "N", "N", "N", "N", "N", "N", "N", "N", "Ti", "Ti", "Ti", "Ti", "Ti", "Ti", "Ti", "Ti", "Ti", "Ti", "Ti", "N", "N", "N", "N", "N", "N", "N", "N", "N", "N", "N", "Ti", "Ti", "Ti", "Ti", "Ti", "Ti", "Ti", "Ti", "Ti", "Ti", "Ti", "N", "N", "N", "N", "N", "N", "N", "N", "N", "N", "N"], "positions_angstrom": [[-0.0, -16.291, 5.5], [-0.0, -12.458, 5.5], [-0.0, -8.625, 5.5], [-0.0, -4.792, 5.5], [-0.0, -0.958, 5.5], [-0.0, -20.124, 5.5], [-2.138, -18.207, 6.094], [-2.138, -14.374, 6.094], [-2.138, -10.541, 6.094], [-2.138, -6.708, 6.094], [-2.138, -2.875, 6.094], [-2.138, -22.04, 6.094], [-2.138, -16.29, 7.699], [-2.138, -12.457, 7.699], [-2.138, -8.624, 7.699], [-2.138, -4.791, 7.699], [-2.138, -0.958, 7.699], [-2.138, -20.124, 7.699], [0.0, -18.207, 8.384], [0.0, -14.374, 8.384], [0.0, -10.541, 8.384], [0.0, -6.708, 8.384], [0.0, -2.875, 8.384], [0.0, -22.04, 8.384], [-2.089, -16.308, 10.73], [-2.139, -12.46, 10.741], [-2.189, -8.612, 10.731], [-2.195, -4.781, 10.708], [-2.141, -0.96, 10.706], [-2.085, -20.138, 10.708], [-4.207, -18.234, 11.402], [-4.243, -14.392, 11.427], [-4.309, -10.529, 11.428], [-4.347, -6.687, 11.404], [-4.312, -2.868, 11.367], [-4.244, -22.053, 11.366], [0.089, -16.338, 13.021], [-0.002, -12.462, 13.046], [-0.094, -8.585, 13.023], [-0.111, -4.754, 12.965], [-0.006, -0.96, 12.943], [0.103, -20.166, 12.964], [-1.956, -18.341, 13.718], [-2.064, -14.438, 13.728], [-2.215, -10.489, 13.728], [-2.326, -6.582, 13.718], [-2.262, -2.808, 13.67], [-2.029, -22.111, 13.668], [-4.453, -10.392, 16.377], [-6.796, -8.321, 16.403], [-4.812, -6.223, 16.373], [-4.102, -14.552, 16.377], [-6.416, -12.471, 16.401], [-3.742, -18.722, 16.372], [-6.034, -16.621, 16.403], [-3.367, -22.928, 16.366], [-5.611, -20.8, 16.395], [-2.942, -27.143, 16.395], [-5.187, -25.016, 16.367], [-4.649, -8.308, 16.37], [-2.684, -6.245, 16.158], [-5.057, -27.108, 16.303], [-4.278, -12.472, 16.383], [-6.594, -10.397, 16.162], [-3.906, -16.636, 16.369], [-6.236, -14.546, 16.162], [-3.496, -20.837, 16.299], [-5.871, -18.698, 16.157], [-3.069, -25.067, 16.183], [-5.485, -22.877, 16.185], [-6.601, -10.388, 18.394], [-4.661, -8.293, 18.435], [-2.703, -6.213, 18.384], [-6.23, -14.556, 18.394], [-4.278, -12.472, 18.439], [-5.851, -18.731, 18.383], [-3.894, -16.652, 18.434], [-5.463, -22.923, 18.382], [-3.494, -20.838, 18.412], [-5.06, -27.106, 18.413], [-3.091, -25.02, 18.381], [-4.465, -10.385, 18.399], [-6.794, -8.298, 18.398], [-4.848, -6.205, 18.392], [-4.09, -14.559, 18.399], [-6.415, -12.472, 18.398], [-3.707, -18.739, 18.391], [-6.037, -16.647, 18.398], [-3.314, -22.924, 18.383], [-5.641, -20.832, 18.392], [-2.913, -27.111, 18.392], [-5.24, -25.019, 18.383], [-4.472, -10.382, 20.524], [-6.804, -8.291, 20.524], [-4.86, -6.2, 20.524], [-4.083, -14.564, 20.524], [-6.415, -12.473, 20.524], [-3.694, -18.745, 20.524], [-6.026, -16.654, 20.524], [-3.306, -22.927, 20.524], [-5.638, -20.836, 20.524], [-2.917, -27.108, 20.524], [-5.249, -25.017, 20.524], [-4.666, -8.291, 20.524], [-2.723, -6.2, 20.524], [-5.055, -27.108, 20.524], [-4.277, -12.473, 20.524], [-6.609, -10.382, 20.524], [-3.889, -16.654, 20.524], [-6.22, -14.564, 20.524], [-3.5, -20.836, 20.524], [-5.832, -18.745, 20.524], [-3.111, -25.017, 20.524], [-5.443, -22.927, 20.524], [-6.609, -10.382, 22.636], [-4.666, -8.291, 22.636], [-2.723, -6.2, 22.636], [-6.22, -14.564, 22.636], [-4.277, -12.473, 22.636], [-5.832, -18.745, 22.636], [-3.889, -16.654, 22.636], [-5.443, -22.927, 22.636], [-3.5, -20.836, 22.636], [-5.055, -27.108, 22.636], [-3.111, -25.017, 22.636], [-4.472, -10.382, 22.636], [-6.804, -8.291, 22.636], [-4.86, -6.2, 22.636], [-4.083, -14.564, 22.636], [-6.415, -12.473, 22.636], [-3.694, -18.745, 22.636], [-6.026, -16.654, 22.636], [-3.306, -22.927, 22.636], [-5.638, -20.836, 22.636], [-2.917, -27.108, 22.636], [-5.249, -25.017, 22.636]]}, "run_times": ["search of a film's placings with PET-MAD (136 atoms): 71 s on 16 vCPUs (AMD EPYC).", "r²SCAN+rVV10 relaxation of a slab, 5 runs (48 to 136 atoms): 33 to 289 s each on 16 vCPUs (AMD EPYC, Intel Xeon)."]}